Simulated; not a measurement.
{"what": "The passage of one Hf atom through monolayer 1T-PtS₂ with one S vacancy in the upper face.", "series": ["Metals through monolayer 1T-PtS₂ with one S vacancy in the upper face (the metal changes)", "Hf through openings in monolayer 1T-PtS₂ (the opening changes)", "Hf through sheets with one chalcogen vacancy in the upper face (the sheet changes)"], "method": "Plane-wave PAW DFT in our DFT code, with a smooth cutoff about 570 eV, Gaussian smearing of 0.01 eV, a dipole correction and a search for lower electronic states at each minimum and top. Structures, and every value that names no other method, are from r²SCAN+rVV10 on Γ alone, at its own lattice constant. The values of HSE06+rVV10, rev-vdW-DF2, RPBE are single points at those structures, and not their own minima or saddles. HSE06's rVV10 has our DFT code's own fitted damping. RPBE has no dispersion. Each value under energies includes the change that r²SCAN+rVV10 gave on a Γ-centred 3×3 k-mesh. The periodic cell is neutral, with one guest, and the sheet free-standing, with no substrate, metal film or field. Energies are static, with no zero-point or thermal terms, and with collinear spin and no spin–orbit coupling.", "search": "The learned potential PET-MAD-S 1.6 proposed the structures: it dropped the atom on up to ten spots of each face (or of one, where they're alike) and put it at 16 random places in the sheet, all within 2.6 Å of the defect's middle, and relaxed 9 ways through, of which 1 had its minima relaxed in DFT. The minima and tops given here were then relaxed in r²SCAN+rVV10, with every atom free and the cell fixed, the tops by a climbing elastic band. The atom was also dropped into the widest channel in r²SCAN+rVV10 itself. The path is the lowest over all those hops, which may be joined through copies by symmetry. Hops that looked far lower than the highest weren't climbed. No search was made for a path on which one of the sheet's atoms goes on in the guest's place, so a lower route may exist.", "lab_check": "The barriers are unchecked, as we found no measured one for a metal's passage through a known opening. Against related measurements, mostly on supported sheets or bulk crystals, r²SCAN+rVV10 missed two of our marks. Taking a top under the free atom's energy plus 0.3 eV as passable, it gave 4 of 5 reported outcomes (3 of them inferred with DFT's help), but not the only one that was blocked, Au at bilayer silica. For K on graphene it gave a binding 46% (0.46 eV) stronger, and a height just over 7% lower, than those on graphite, against marks of 25% and 7%. It met our marks on 6 bond lengths in graphene's holes (1.2% off on average; 4 are EXAFS fits of N-doped carbon powders) and on adatoms' sites and magnetism (5 of 6 right, but not Co's site).", "known_errors": "The search can miss a lower path or minimum. A second one, with other random starts and twice the effort, moved 5 of 58 random cases' barriers by over 0.1 eV: one down by 0.4 eV (53%), and four up by 8 to 14%. Another learned potential led DFT to a barrier over 0.1 eV lower in 2 of 27 (by 4 to 5%), and to such a deeper minimum in 1 of 28 (by 7% of its binding). Cells about twice as large moved 10 barriers by 0.05 eV on average (1.5% of their mean, but 45% of the smallest), and their binding energies by up to 7%, though the cases that depend most on the k-mesh weren't among them. In 4 cases VASP, on the same structures, differed by up to 0.02 eV in the barrier (at most 8%) and up to 0.13 eV in the binding energy (29% of that one).", "definitions": "A minimum counts if the guest has pulled none of the sheet's atoms from its place and lies within 3.4 Å of the defect's axis, or else only where no other was found. A landing is the lowest such one that an atom dropped from that side relaxed into, which can lie within the sheet, or at which the proposed paths stopped at over 1.8 Å from the middle on that side, if the way from there has the same top. A barrier is the path's top over that landing, so it leaves out the energy to get away again afterwards. The binding energy is the free atom's and the empty sheet's, less that of the deepest minimum that counts, which needn't lie on the path. A height is over the sheet's middle plane, as that lies about the atom. The solid metal is hcp Hf.", "empty_sheet": {"cell": "Pt16S31", "unstrained_lattice_constant_A": 3.524, "faces_are_alike": false, "widest_straight_channel_radius_to_the_nuclei_A": 1.98, "cell_moment_muB": {"r²SCAN+rVV10": 0.0, "HSE06+rVV10": 0.0, "rev-vdW-DF2": 0.0, "RPBE": 0.0}, "highest_filled_and_lowest_empty_level_from_the_upper_vacuum_eV": {"r²SCAN+rVV10": [-6.29, -5.02], "HSE06+rVV10": [-6.51, -4.86]}, "about": "This is the lowest form that was found from starts near the plain cut. One whose atoms have hopped to other sites could be lower.", "largest_move_as_the_opening_relaxed_A": 0.09}, "free_atom_moment_muB": {"r²SCAN+rVV10": 2.0, "HSE06+rVV10": 2.0, "rev-vdW-DF2": 2.0, "RPBE": 2.0}, "outcome": "A trap lies on the path, out of which the atom has to climb about 3.8 eV in r²SCAN+rVV10, more than the barrier from above. On the way from below the atom meets a trap, out of which it has to climb about 2.6 eV in r²SCAN+rVV10, more than the barrier from that side. In r²SCAN+rVV10 the cell's moment is 0 μB at the upper landing and 2 at the top, so the barrier assumes that the spin changes freely on the way. In its deepest minimum the guest has taken the site of one Pt, which it has pushed 2.1 Å away. That minimum still counts, as that atom keeps at least half of its bonds.", "energies": {"barrier_from_above_eV": {"r²SCAN+rVV10": 2.88, "HSE06+rVV10": 3.07, "rev-vdW-DF2": 2.54, "RPBE": 2.32}, "barrier_from_below_eV": {"r²SCAN+rVV10": 0.21, "HSE06+rVV10": 0.27, "rev-vdW-DF2": 0.17, "RPBE": 0.16}, "binding_energy_eV": {"r²SCAN+rVV10": 8.28, "HSE06+rVV10": 8.29, "rev-vdW-DF2": 7.92, "RPBE": 7.19}, "top_over_the_free_atom_eV": {"r²SCAN+rVV10": -4.65, "HSE06+rVV10": -4.6, "rev-vdW-DF2": -4.49, "RPBE": -3.73}, "top_over_the_deepest_minimum_eV": {"r²SCAN+rVV10": 3.63, "HSE06+rVV10": 3.69, "rev-vdW-DF2": 3.43, "RPBE": 3.46}, "deepest_minimum_over_the_solid_metal_eV": {"r²SCAN+rVV10": -1.59}, "top_over_the_solid_metal_eV": {"r²SCAN+rVV10": 2.04}, "deepest_minimum_over_an_adatom_on_the_perfect_sheet_eV": {"r²SCAN+rVV10": -2.45, "HSE06+rVV10": -2.38, "rev-vdW-DF2": -2.4, "RPBE": -2.5}, "top_over_an_adatom_on_the_perfect_sheet_eV": {"r²SCAN+rVV10": 1.18, "HSE06+rVV10": 1.31, "rev-vdW-DF2": 1.03, "RPBE": 0.95}}, "agreement": {"barrier_from_above": "The 4 functionals span 0.75 eV (26% of r²SCAN+rVV10's value), and agree on the sign.", "binding_energy": "The 4 functionals span 1.10 eV (13% of r²SCAN+rVV10's value), and agree on the sign.", "top_over_the_free_atom": "The 4 functionals span 0.92 eV (20% of r²SCAN+rVV10's value), and agree on the sign."}, "landing_from_above": {"height_A": 1.32, "nearest_neighbours_A": {"Pt": [2.48, 2.48, 2.48]}, "guest_hirshfeld_moment_muB": 0.0, "guest_bader_charge_e": 1.8, "largest_move_of_a_sheet_atom_A": 0.27, "cell_moment_muB": {"r²SCAN+rVV10": 0.0, "HSE06+rVV10": 0.0, "rev-vdW-DF2": 0.0, "RPBE": 0.0}, "highest_filled_and_lowest_empty_level_from_the_upper_vacuum_eV": {"r²SCAN+rVV10": [-5.92, -4.18], "HSE06+rVV10": [-6.27, -4.02]}}, "landing_from_below": {"height_A": -2.34, "nearest_neighbours_A": {"S": [2.34, 2.35, 2.35], "Pt": [3.04, 3.04, 3.04]}, "guest_hirshfeld_moment_muB": 0.54, "guest_bader_charge_e": 1.66, "largest_move_of_a_sheet_atom_A": 0.29, "cell_moment_muB": {"r²SCAN+rVV10": 2.0, "HSE06+rVV10": 2.0, "rev-vdW-DF2": 2.0, "RPBE": 2.0}, "highest_filled_and_lowest_empty_level_from_the_upper_vacuum_eV": {"r²SCAN+rVV10": [-5.59, -5.14], "HSE06+rVV10": [-5.78, -5.01]}}, "deepest_minimum": {"height_A": 0.26, "nearest_neighbours_A": {"Pt": [2.43, 2.97, 3.15], "S": [2.52, 2.54, 2.56, 2.78]}, "guest_hirshfeld_moment_muB": 0.0, "guest_bader_charge_e": 2.09, "sheet_bonds_opened": ["Pt–S from 2.39 to 3.50 Å", "Pt–S from 2.39 to 4.00 Å", "Pt–S from 2.34 to 3.03 Å"], "largest_move_of_a_sheet_atom_A": 2.05, "cell_moment_muB": {"r²SCAN+rVV10": 0.0, "HSE06+rVV10": 0.0, "rev-vdW-DF2": 0.0, "RPBE": 0.0}, "highest_filled_and_lowest_empty_level_from_the_upper_vacuum_eV": {"r²SCAN+rVV10": [-6.17, -5.24], "HSE06+rVV10": [-6.5, -5.15]}}, "top_of_the_path": {"height_A": -2.25, "nearest_neighbours_A": {"S": [2.33, 2.35, 2.37], "Pt": [2.93, 2.98, 3.06]}, "guest_hirshfeld_moment_muB": 0.47, "guest_bader_charge_e": 1.72, "largest_move_of_a_sheet_atom_A": 0.54, "cell_moment_muB": {"r²SCAN+rVV10": 2.0, "HSE06+rVV10": 2.0, "rev-vdW-DF2": 2.0, "RPBE": 2.0}, "highest_filled_and_lowest_empty_level_from_the_upper_vacuum_eV": {"r²SCAN+rVV10": [-5.54, -5.25], "HSE06+rVV10": [-5.7, -5.14]}, "energy_of_bending_the_sheet_alone_eV": 1.78}, "lower_minimum_with_an_atom_of_the_sheet_out_of_its_place": {"under_the_deepest_that_counts_eV": 1.74, "height_A": -0.19, "from_the_axis_A": 2.26, "nearest_neighbours_A": {"S": [2.5, 2.52, 2.52, 2.59, 2.59], "Pt": [2.57]}, "sheet_bonds_opened": ["Pt–S from 2.34 to 3.44 Å", "Pt–S from 2.39 to 3.51 Å", "Pt–S from 2.40 to 5.08 Å", "Pt–S from 2.34 to 3.44 Å", "Pt–S from 2.39 to 3.51 Å"], "sheet_bonds_made": ["Pt–Pt from 3.43 to 2.56 Å", "Pt–Pt from 3.43 to 2.56 Å"]}, "lower_minimum_away_from_the_opening": {"under_the_deepest_that_counts_eV": 0.09, "height_A": -0.38, "from_the_axis_A": 3.63, "nearest_neighbours_A": {"S": [2.44, 2.53, 2.53, 2.58, 2.58], "Pt": [2.54, 3.21, 3.21]}, "sheet_bonds_opened": ["Pt–S from 2.40 to 4.72 Å", "Pt–S from 2.38 to 3.78 Å", "Pt–S from 2.38 to 3.78 Å"]}, "path": {"about": "From above to below, in r²SCAN+rVV10, without the finer mesh. Energies count from the landing from above, and the images' include the smearing's entropy.", "steps": [{"minimum_eV": 0.0, "height_A": 1.32, "nearest_neighbours_A": {"Pt": [2.48, 2.48, 2.48]}}, {"hop": "climbed", "top_eV": 1.51, "images_height_A": [1.32, 0.94, 0.63, 0.31, 0.43, -0.16, 0.14, -0.44], "images_eV": [0.0, 1.51, 0.85, 0.32, 1.22, 0.08, 0.29, -1.04], "images_cell_moment_muB": [0, 0, 0, 0, 0, 0, 0, 0], "its_dips_relaxed": [{"minimum_eV": 0.24, "height_A": 0.24, "nearest_neighbours_A": {"S": [2.39, 2.54, 2.56, 2.63], "Pt": [2.61, 2.89, 3.24, 3.25]}}, {"minimum_eV": -0.78, "height_A": -0.01, "nearest_neighbours_A": {"S": [2.46, 2.53, 2.53, 2.55, 2.56], "Pt": [2.87]}}]}, {"minimum_eV": -1.04, "height_A": -0.44, "nearest_neighbours_A": {"S": [2.42, 2.42, 2.44], "Pt": [2.44]}}, {"hop": "climbed", "top_eV": 2.77, "images_height_A": [-0.44, -0.44, -0.76, -1.18, -1.81, -2.25, -2.34], "images_eV": [-1.04, -0.25, 0.71, 1.92, 2.07, 2.77, 2.56], "images_cell_moment_muB": [0.0, 0.0, 2.0, 0.0, 0.0, 2.0, 2.0]}, {"minimum_eV": 2.56, "height_A": -2.34, "nearest_neighbours_A": {"S": [2.34, 2.35, 2.35], "Pt": [3.04, 3.04, 3.04]}}], "crosses_this_far_from_the_axis_A": 0.8}, "structures": {"about": "Cartesian positions in Å, from r²SCAN+rVV10, of the guest and of 24 of the sheet's atoms about its way.", "cell": [[14.094, 0.0, 0.0], [-7.047, 12.206, 0.0], [0.0, 0.0, 16.0]], "empty": ["Pt -1.71 0.99 -0.07", "S -1.75 -1.01 -1.29", "Pt -3.51 4.05 0.02", "S -1.72 3.00 1.23", "S -3.53 2.04 -1.23", "Pt 0.00 -1.98 -0.07", "S 1.73 -2.99 1.23", "S 0.00 -4.08 -1.23", "Pt 1.71 0.99 -0.07", "S 3.46 -0.01 1.23", "S 1.75 -1.01 -1.29", "Pt 0.00 4.06 -0.02", "S 1.72 3.00 1.23", "S 0.00 2.02 -1.29", "S -1.77 5.08 -1.25", "Pt 3.51 -2.03 -0.02", "Pt 5.26 1.01 0.03", "S 5.28 -1.01 -1.25", "Pt 3.51 4.05 0.02", "S 3.53 2.04 -1.23", "S 1.77 5.08 -1.25", "S -3.46 -0.01 1.23", "Pt -3.51 -2.03 -0.02", "S -1.73 -2.99 1.23"], "landing_from_above": ["Hf 0.00 0.00 1.29", "Pt -1.80 1.04 -0.06", "S -1.76 -1.02 -1.27", "Pt -3.54 4.08 0.02", "S -1.75 3.03 1.25", "S -3.73 2.15 -1.37", "Pt 0.00 -2.08 -0.06", "S 1.74 -3.03 1.25", "S 0.00 -4.31 -1.37", "Pt 1.80 1.04 -0.06", "S 3.50 0.01 1.24", "S 1.76 -1.02 -1.27", "Pt 0.00 4.07 0.00", "S 1.75 3.03 1.24", "S 0.00 2.03 -1.27", "S -1.77 5.09 -1.23", "Pt 3.52 -2.04 0.00", "Pt 5.30 1.02 0.02", "S 5.29 -1.01 -1.23", "Pt 3.54 4.08 0.02", "S 3.73 2.15 -1.37", "S 1.77 5.09 -1.23", "S -3.50 0.01 1.25", "Pt -3.52 -2.04 0.00", "S -1.74 -3.03 1.25"], "landing_from_below": ["Hf 0.04 0.02 -2.48", "Pt -1.74 1.00 -0.22", "S -1.80 -1.04 -1.49", "Pt -3.53 4.06 0.02", "S -1.76 2.91 1.18", "S -3.75 2.16 -1.38", "Pt 0.00 -2.00 -0.22", "S 1.65 -2.98 1.18", "S 0.00 -4.32 -1.38", "Pt 1.75 1.01 -0.17", "S 3.42 0.05 1.20", "S 1.84 -1.04 -1.41", "Pt 0.00 4.10 0.07", "S 1.76 2.93 1.19", "S 0.02 2.11 -1.41", "S -1.76 5.11 -1.19", "Pt 3.55 -2.05 0.07", "Pt 5.28 1.03 0.03", "S 5.31 -1.03 -1.18", "Pt 3.53 4.06 0.03", "S 3.75 2.17 -1.37", "S 1.76 5.11 -1.18", "S -3.40 0.06 1.18", "Pt -3.55 -2.05 0.11", "S -1.64 -2.97 1.18"], "deepest_minimum": ["Hf 1.36 0.68 0.20", "Pt -1.77 0.94 0.01", "S -1.86 -1.01 -1.26", "Pt -3.52 4.06 0.12", "S -1.74 2.97 1.32", "S -3.57 2.07 -1.14", "Pt -0.08 -1.91 -0.05", "S 1.68 -2.94 1.26", "S -0.03 -4.12 -1.19", "Pt 2.49 0.72 -1.95", "S 3.53 0.01 1.31", "S 1.71 -1.41 -1.61", "Pt -0.03 4.04 0.05", "S 1.74 2.98 1.26", "S -0.14 2.06 -1.30", "S -1.78 5.08 -1.14", "Pt 3.47 -2.02 -0.01", "Pt 5.31 1.06 0.01", "S 5.27 -1.00 -1.22", "Pt 3.52 4.07 0.00", "S 3.99 2.32 -1.57", "S 1.72 5.08 -1.20", "S -3.50 -0.03 1.32", "Pt -3.57 -2.04 0.05", "S -1.74 -2.94 1.28"], "top_of_the_path": ["Hf 0.14 0.13 -2.42", "Pt -1.75 1.03 -0.31", "S -1.72 -1.02 -1.57", "Pt -3.54 4.06 0.00", "S -1.75 2.92 1.11", "S -3.77 2.16 -1.39", "Pt 0.04 -1.99 -0.21", "S 1.65 -2.99 1.20", "S 0.00 -4.29 -1.36", "Pt 1.76 1.02 -0.15", "S 3.49 -0.01 1.31", "S 1.90 -1.02 -1.32", "Pt 0.00 4.08 0.00", "S 1.71 2.94 1.18", "S -0.22 2.30 -1.69", "S -1.77 5.13 -1.22", "Pt 3.57 -2.07 0.10", "Pt 5.27 1.01 0.08", "S 5.32 -1.04 -1.15", "Pt 3.52 4.06 0.05", "S 3.63 2.08 -1.26", "S 1.79 5.11 -1.21", "S -3.35 0.07 1.14", "Pt -3.53 -2.04 0.10", "S -1.63 -2.96 1.17"]}, "run_times": ["relaxation with r²SCAN+rVV10 in our DFT code (3 atoms): 8 s on 8 vCPUs (AMD EPYC).", "starting structures, relaxed by the learned potential PET-MAD-S 1.6 (47 atoms): 30 s on 4 vCPUs (AMD EPYC).", "r²SCAN+rVV10 relaxations in our DFT code, with searches for lower electronic states, 26 runs (47 to 48 atoms): 68 to 1,982 s each on 16 vCPUs (AMD EPYC, Intel Xeon).", "a search for resting places and paths, by the learned potential PET-MAD-S 1.6 (48 atoms): 759 s on 8 vCPUs (AMD EPYC).", "r²SCAN+rVV10 climbing elastic band in our DFT code, with a search for lower electronic states at its top, 2 runs (48 atoms): 1,908 to 2,499 s each on 16 vCPUs (Intel Xeon).", "single points in our DFT code, with searches for lower electronic states, by r²SCAN+rVV10, rev-vdW-DF2, RPBE, 6 runs (1 to 48 atoms): 104 to 2,920 s each on 16 vCPUs (AMD EPYC, Intel Xeon).", "HSE06+rVV10 single point in our DFT code, started from r²SCAN+rVV10's, with searches for lower electronic states, 4 runs (48 atoms): 40 to 79 s each on one H100.", "single points in our DFT code, with searches for lower electronic states, by r²SCAN+rVV10 (47 atoms): 163 s on 16 vCPUs (Intel Xeon).", "HSE06+rVV10 single point in our DFT code, started from r²SCAN+rVV10's, with searches for lower electronic states, 2 runs (1 to 47 atoms): 15 to 29 s each on one H200.", "r²SCAN+rVV10 relaxation of the solid metal in our DFT code (2 atoms): 32 s on 8 vCPUs (AMD EPYC)."]}